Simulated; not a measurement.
{"formula": "RbCoPu2S4", "space_group": "Cmcm", "property": "relaxed structure and formation energy", "method": {"name": "r²SCAN", "program": "dft", "known_error": "On compounds of Pa to Cm in our tests, with or without rVV10, it missed over 50 measured formation enthalpies by 0.07 to 0.08 eV per atom and 147 volumes by 2.2% on average."}, "notes": ["A learned potential took the relaxation's first steps, and DFT finished it. No distortion of lower symmetry was looked for, except any that an order of spins or orbitals brings, so the crystal may be unstable against one.", "The values with spin–orbit coupling rest on a further run, with no atom moved and the spins started along c. All the others leave it out. With Pa to Cm we haven't tested the coupling's effect on the formation energy against measurement, and it can differ much between functionals and between programs.", "The hull is built from a list of measured and predicted phases of these elements, in the same method. Most of those were relaxed by a learned potential and then loosely by DFT, which in a few left the potential's cell as it was.", "In our tests the cohesive energies of 22 transition metals missed by 0.4 eV per atom on average, and a compound carries its elements' errors in proportion.", "In our tests the cohesive energies of Th to Cm missed by up to 1 eV per atom.", "The density takes Pu's mass number as 244.", "The states at the Fermi level are averaged over about 0.1 eV.", "A label such as S1 counts that element's sites, in the structure's order.", "Our list of phases has no other structure of this formula, so none was compared.", "A partly filled 5f shell has several states in r²SCAN, and a calculation can end in one that is up to 0.1 eV per atom above the lowest, with another gap and another ranking of the magnetic orders. In our tests, r²SCAN's volumes for metals with moments on plutonium ran from 6% too small to 10% too large.", "The moments on plutonium are the spins alone, without the orbital moment, which opposes the spin and is usually as large or larger. The real moments on plutonium, and their order, may be quite different, and in many such metals they vanish. With five 5f electrons plutonium's real moment is about 1 μB at most, and with six it is zero, so a larger spin here doesn't mean a larger real moment.", "Plutonium has no stable isotope, so this crystal is radioactive.", "Without a U, r²SCAN can turn an insulating sulfide or selenide with moments into a metal, as r²SCAN did GaV₄S₈ in our tests, though most such metals had no gap in HSE06 either.", "r²SCAN can give a metal moments that are too large, or that the real one lacks, and can choose the wrong order.", "r²SCAN puts the magnetic metals Cr, Fe and Co too low in energy beside many of their compounds, so this crystal's energy above the hull may be too high."], "caution": "Some of these results are doubtful; see the notes after them.", "values": {"formation_energy_eV_per_atom": -1.712, "energy_above_hull_meV_per_atom": 13, "cohesive_energy_eV_per_atom": 4.68, "band_gap_eV": 0.0, "states_at_fermi_level_per_eV_per_atom": 0.26, "unenhanced_sommerfeld_coefficient_mJ_per_K2_per_mol_of_atoms": 0.61, "density_g_per_cm3": 6.46, "volume_Å3_per_atom": 24.45, "magnetic_order": "antiferromagnetic", "kind_of_order_is_decided_in_this_method": true, "net_moment_μB_per_formula_unit": 0.0, "formation_energy_with_spin_orbit_eV_per_atom": -1.686, "band_gap_with_spin_orbit_eV": 0.0, "states_at_fermi_level_with_spin_orbit_per_eV_per_atom": 0.27, "dimensions_of_bonding": 3, "is_polar": false, "nearest_neighbours_Å": {"Co–S": 2.32, "Pu–S": 2.77, "Rb–S": 3.3}, "neighbours": {"Rb": "8 S (2 at 3.30, 4 at 3.35 and 2 at 3.75 Å) and 1 Co at 3.75 Å [1 more S at 4.46 Å]", "Co": "4 S (2 at 2.32 and 2 at 2.34 Å) [CoS₄ tetrahedron, angles 106 to 121°]", "Pu": "6 S (3 at 2.77, 1 at 2.81 and 2 at 2.87 Å) [PuS₆ octahedron, angles 84 to 98°]", "S1": "4 Pu at 2.87 Å and 2 Rb at 3.75 Å", "S2": "2 Co at 2.32 Å (121° apart), 2 Pu at 2.77 Å and 2 Rb at 3.30 Å", "S3": "1 Co at 2.34 Å, 3 Pu (2 at 2.77 and 1 at 2.81 Å) and 2 Rb at 3.35 Å"}, "shortest_distances_of_other_pairs_Å": {"Co–Pu": 3.35}, "lowest_mixture_of_other_formulas": [{"formula": "RbPuS2", "space_group": "R-3m", "share_of_atoms": 0.5, "formation_energy_eV_per_atom": -1.969, "structure_is_by_analogy": true}, {"formula": "Pu2S3", "space_group": "Pnma", "share_of_atoms": 0.312, "formation_energy_eV_per_atom": -2.167, "structure_is_by_analogy": true}, {"formula": "CoS", "space_group": "F-43m", "share_of_atoms": 0.125, "formation_energy_eV_per_atom": -0.51, "structure_is_from": "our own calculations"}, {"formula": "Co", "share_of_atoms": 0.062}], "energy_above_that_mixture_meV_per_atom": 13}, "structure": {"cell": {"a": 4.041, "b": 14.138, "c": 13.696}, "sites": [["Rb", "4c", 0, 0.1087, 0.25], ["Co", "4c", 0, 0.8435, 0.25], ["Pu", "8f", 0, 0.3664, 0.0566], ["S", "4a", 0, 0, 0], ["S", "4c", 0, 0.4243, 0.25], ["S", "8f", 0, 0.2558, 0.6137]], "relaxed_in": "r²SCAN", "before_relaxation": {"source": "a calculated one from the Alexandria database", "left_out_as_compressed": true, "compared_with": "the relaxed cell, which is over 3% larger"}}, "notes_on_the_results": {"notes": ["Through its 4 S, Co shares edges with 4 Pu, and corners with 2 Co (Co–S–Co 121°) and 2 Pu. Through its 6 S, Pu shares edges with 2 Co and 5 Pu, and corners with 1 Co and 3 Pu (Pu–S–Pu 146 to 180°). That count leaves out Rb.", "The formation energy is relative to bcc Rb, ferromagnetic fcc Co (lower in r²SCAN than its usual form), distorted δ-Pu (not its usual form, antiferromagnetic in r²SCAN, unlike the real metal) and orthorhombic S₈.", "It has no gap, as the valence and conduction bands overlap, by at least 0.25 eV. DFT can miss strong correlation in the 5f bands of plutonium, so the real states at the Fermi level may be quite different.", "With spin–orbit coupling it has no gap, as the valence and conduction bands overlap by at least 0.26 eV. Without it there is none, as they overlap by at least 0.25 eV. The two overlaps come from different k-points, so a change in them needn't all be the coupling's."]}, "run_times": {"relaxation_and_ground_state": ["The learned potential PET-OMat, first guess at the structure, which DFT may not use (16 atoms): 9 s on 4 vCPUs (AMD EPYC).", "r²SCAN single point (16 atoms, 24 k-points, spin-polarised): 96 s on 4 vCPUs (Intel Xeon).", "r²SCAN single point, 31 runs (spin-polarised): from 18 s (16 atoms, 96 k-points, light settings) to 8.5 min (16 atoms, 240 k-points) on 16 vCPUs, summing to 72 min.", "r²SCAN relaxation, 3 runs (spin-polarised): from 2.6 min (16 atoms, 96 k-points, 8 steps) to 6.7 min (16 atoms, 144 k-points, 8 steps) on 16 vCPUs, summing to 15 min.", "r²SCAN single point with band energies, 3 runs (32 atoms, 120 k-points, spin-polarised): from 1.9 min (bands at 21 k-points) to 5.7 min (bands at 78 k-points) on 16 vCPUs, summing to 11 min.", "r²SCAN single point with density of states (32 atoms, 24 k-points, 192-point k-mesh for the density of states, spin-polarised): 2.2 min on 16 vCPUs (Intel Xeon).", "r²SCAN+SOC single point with density of states (32 atoms, 24 k-points, 192-point k-mesh for the density of states): 53 min on 16 vCPUs (Intel Xeon).", "r²SCAN+SOC single point with band energies (32 atoms, 24 k-points, bands at 8 k-points): 40 min on 16 vCPUs (Intel Xeon).", "Together these used 52 vCPU-hours."]}}